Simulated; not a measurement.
{"property": "hyperfine couplings of a paramagnetic defect, as ESR and ENDOR would see them", "host": "orthorhombic Si₂N₂O", "formula": "Si2N2O", "defect": "B on a site of Si next to a vacancy of O", "symbol": "B_Si–v_O", "charge": 0, "spin_S": "1/2", "method": "Every coupling is calculated by DFT, and not measured, in the plane-wave PAW program VASP 6.6.1 (a patched build), with the tensors as in Szász, Hornos, Marsman and Gali (Phys. Rev. B 88, 075202). Each is under its method's name: the screened hybrid HSE06; DD-PBE0, an unscreened hybrid with a share of 1/ε∞ = 0.311 of exact exchange (with ε∞ from r²SCAN in our DFT code); the meta-GGA r²SCAN; or the GGA PBEsol. With less exact exchange a trapped carrier tends to spread further. The cell has 160 sites, on r²SCAN's lattice from our DFT code, with the Γ point alone, a cutoff of 400 eV and the PAW files B, N, O and Si_GW. The starting structure and the spin came from an earlier search over sites, shapes and spins, in r²SCAN and HSE06 in our DFT code. HSE06 relaxed it at that spin, aiming at forces under 0.05 eV/Å. Each method was then made self-consistent at that one structure and spin, from HSE06's orbitals. The contact term includes VASP's perturbative term for the core's polarisation at B, N and O, which VASP finds with a GGA's potential in every method. It leaves out the frozen core's polarisation at Si. The calculation is scalar-relativistic, with no spin–orbit coupling, and so has no g shift and no orbital term. It has no vibrations either. Nuclear spins, moments and abundances are from EasySpin's table, after Stone (IAEA INDC(NDS)-0658 and 0650).", "lab_check": "For nuclei other than transition-metal guests' own, the method passed its check against 73 measured couplings of 45 centres: HSE06's median error in a coupling's size was 7%, with 65 within 30%. DD-PBE0's was 7%, r²SCAN's 10% and PBEsol's 19%. HSE06's median error in 16 measured quadrupole couplings' sizes was 8%, and 58 of 71 centres had the point group of their source's model. Signs weren't checked, and many of the measured values were read from abstracts or from others' tables. Another 8 measured centres have no finished calculation.", "known_error": "In tests in HSE06 on a few centres, the largest coupling of the atom with the most spin changed by up to 7% in a cell twice as large (5 centres, in SiC, AlN, Si₃N₄ and HfO₂), by up to 3% with a higher cutoff and finer grids (9 centres), and by under 1% when relaxed further (10). In the first two of those tests, weaker couplings changed by up to 11% and 6%. All of those were at the Γ point. For five more centres in smaller cells of InGaZnO₄, In₂O₃ and ZnO, three of them at a mean-value point, the higher cutoff and finer grids changed none by over 4%. In narrower gaps the spin reaches further, and the errors are larger: for Se⁺ in Si, in PBEsol, 512 sites on a mesh changed the nearest Si's coupling by about 20%, and a weaker one by over a factor of two. Each PAW file was tested on a few small radicals or free ions, against all-electron X2C in PySCF in the same functional, with the coupling's operator by our own code. Each isotope below has VASP's error in a for the worst test with s-like spin, and for the worst with pure p or d spin, whose a comes from polarisation alone, where there was such a test. Those errors are percentages of the all-electron HSE06 value, and a positive one lies on the side away from zero. With p or d spin, much of r²SCAN's and PBEsol's difference from HSE06 in a is this error in the core's treatment, so b and the atoms' spins compare the functionals more fairly. The field gradients weren't tested in that way. Quadrupole couplings of B, Zn, Ga, Ge and In may be somewhat off. Searching 61 defects again, with three times the random moves, found a lower state at 7 of their 183 stable charges (4%).", "definitions": "Couplings are for H = S·A·I, with the state's whole spin S, and include the sign of the isotope's magnetic moment. The isotropic part a is the contact term. The axial part b is half of the dipolar principal value of largest size, so an axial tensor has a + 2b along its axis and a − b across it. At g = 2, 28.0 MHz splits a line by 1 mT. Vzz is the electric field gradient's principal value of largest size, and η is |Vxx − Vyy|/|Vzz|. In the methods other than HSE06, b and Vzz are from the principal values whose axes lie nearest to HSE06's. An atom's spin is the net spin, in electrons, of all the space that is nearer to it than to any other atom, so a vacancy's is shared among its neighbours. The parts by angular momentum are those within its PAW sphere, which misses much of a diffuse orbital and can take in some of a neighbour's. Places are in Å from the defect's middle. They and the axes are in the Cartesian frame of the primitive cell below. A small v is a vacancy.", "structure_in_HSE06": {"in_words": "One B lies 0.61 Å from a 4-fold site of Si, with 3 N at 1.47 to 1.48 Å. A 2-fold site of O is empty, 2.24 Å from the B.", "atoms_as_element_x_y_z_spin": ["B 1.09 -0.22 -0.14 0.02", "N 1.41 1.02 0.59 0.01", "N 0.99 -0.28 -1.61 0.01", "N 0.98 -1.50 0.60 0.01", "Si -2.66 -0.10 -0.11 0.65"]}, "spin_on_all_atoms_by_element": {"HSE06": {"B": 0.02, "N": 0.27, "O": 0.03, "Si": 0.68}, "DD-PBE0": {"B": 0.02, "N": 0.27, "O": 0.03, "Si": 0.69}, "r²SCAN": {"B": 0.02, "N": 0.27, "O": 0.03, "Si": 0.68}, "PBEsol": {"B": 0.03, "N": 0.28, "O": 0.03, "Si": 0.66}}, "isotopes": {"¹¹B": {"I": "3/2", "γ/2π_MHz/T": 13.663, "Q_barn": 0.04059, "natural_abundance_percent": 80.1, "tests_on_radicals": {"with s-like spin": {"all_electron_a_in_HSE06_MHz": 375, "VASP's_error_percent": {"HSE06": 1, "r²SCAN": 2, "PBEsol": 4}}, "with pure p spin": {"all_electron_a_in_HSE06_MHz": -22.0, "VASP's_error_percent": {"HSE06": 99, "r²SCAN": -81, "PBEsol": 5}}, "VASP's_error_in_b_in_HSE06_percent": 2}}, "²⁹Si": {"I": "1/2", "γ/2π_MHz/T": -8.465, "natural_abundance_percent": 4.6832, "tests_on_radicals": {"with s-like spin": {"all_electron_a_in_HSE06_MHz": -416, "VASP's_error_percent": {"HSE06": 1, "r²SCAN": -5, "PBEsol": 2}}, "with pure p spin": {"all_electron_a_in_HSE06_MHz": -145, "VASP's_error_percent": {"HSE06": 3, "r²SCAN": -15, "PBEsol": 8}}, "VASP's_error_in_b_in_HSE06_percent": -1}}, "¹⁴N": {"I": "1", "γ/2π_MHz/T": 3.078, "Q_barn": 0.02044, "natural_abundance_percent": 99.632, "tests_on_radicals": {"with s-like spin": {"all_electron_a_in_HSE06_MHz": 127, "VASP's_error_percent": {"HSE06": 2, "r²SCAN": 13, "PBEsol": 5}}, "with pure p spin": {"all_electron_a_in_HSE06_MHz": 26.2, "VASP's_error_percent": {"HSE06": 6, "r²SCAN": 67, "PBEsol": 22}}, "VASP's_error_in_b_in_HSE06_percent": 3}}, "¹⁷O": {"I": "5/2", "γ/2π_MHz/T": -5.774, "Q_barn": -0.0256, "natural_abundance_percent": 0.038, "tests_on_radicals": {"with s-like spin": {"all_electron_a_in_HSE06_MHz": -275, "VASP's_error_percent": {"HSE06": 3, "r²SCAN": 15, "PBEsol": 6}}, "with pure p spin": {"all_electron_a_in_HSE06_MHz": -58.8, "VASP's_error_percent": {"HSE06": 5, "r²SCAN": 69, "PBEsol": 19}}, "VASP's_error_in_b_in_HSE06_percent": 2}}}, "about_the_shells": "No symmetry was imposed on the runs. The approximate point group has those of the crystal's operations that keep the nearby atoms within 0.07 Å (0.2 Å in a flexible network, if its bonds match), and the main spins and their couplings within 15%, in HSE06 or on a mesh if one was run. Spins and tensors are averaged over it, since the supercell and its k-point often have less symmetry than the defect. Where they split like nuclei by more than that, the group found is too low. A shell is the nuclei of one element that lie about as far from the defect's middle and whose principal values match within about 5% of the largest, by symmetry or by chance. Its values are their mean, and its place, neighbours and axis are those of one of them. Only the defect's own atoms, those with the most spin and the most strongly coupled are given, and none that lies nearly as close to the defect's image in the next cell. The values are for one frozen structure, whose spin can be gathered on fewer atoms than ESR finds. A real centre that hops or tunnels between like distortions shows their average, and one on another of the host's sites may differ.", "approximate_point_group": "C1", "shells": [{"nucleus": "¹¹B", "count": 1, "role": "the defect's own", "place_Å": "1.09 -0.22 -0.14", "from_the_nearest_atom_with_the_most_spin_Å": 3.75, "neighbours": "3 N at 1.47 to 1.48 Å", "spin_on_each_atom": {"HSE06": 0.023, "DD-PBE0": 0.023, "r²SCAN": 0.022, "PBEsol": 0.025}, "spin_in_its_sphere_in_HSE06": {"p": -0.001}, "isotropic_a_MHz": {"HSE06": -0.29, "DD-PBE0": -0.33, "r²SCAN": -0.17, "PBEsol": -0.35}, "core's_part_of_a_in_HSE06_MHz": 0.23, "axial_b_MHz": {"HSE06": 0.68, "DD-PBE0": 0.68, "r²SCAN": 0.63, "PBEsol": 0.72}, "principal_values_in_HSE06_MHz": [1.07, -0.98, -0.97], "axis_of_b_in_HSE06": "1.00 -0.07 -0.05", "quadrupole_coupling_eQVzz/h_MHz": {"HSE06": 3.33, "DD-PBE0": 3.4, "r²SCAN": 3.32, "PBEsol": 3.01}, "η_in_HSE06": 0.06}, {"nucleus": "²⁹Si", "count": 1, "role": "the one with the most spin in HSE06", "place_Å": "-2.66 -0.10 -0.11", "neighbours": "3 N at 1.73 to 1.74 Å", "spin_on_each_atom": {"HSE06": 0.653, "DD-PBE0": 0.657, "r²SCAN": 0.647, "PBEsol": 0.623}, "spin_in_its_sphere_in_HSE06": {"s": 0.095, "p": 0.163, "d": 0.015}, "isotropic_a_MHz": {"HSE06": -868, "DD-PBE0": -875, "r²SCAN": -886, "PBEsol": -835}, "axial_b_MHz": {"HSE06": -58.1, "DD-PBE0": -58.9, "r²SCAN": -56.9, "PBEsol": -53.5}, "principal_values_in_HSE06_MHz": [-984, -810, -809], "axis_of_b_in_HSE06": "0.97 0.19 0.13"}, {"nucleus": "¹⁴N", "count": 1, "place_Å": "-3.06 -1.62 0.64", "from_the_nearest_atom_with_the_most_spin_Å": 1.74, "neighbours": "3 Si at 1.71 to 1.74 Å", "spin_on_each_atom": {"HSE06": 0.068, "DD-PBE0": 0.068, "r²SCAN": 0.068, "PBEsol": 0.07}, "spin_in_its_sphere_in_HSE06": {"s": 0.01, "p": 0.04}, "isotropic_a_MHz": {"HSE06": 30.7, "DD-PBE0": 30.8, "r²SCAN": 32.7, "PBEsol": 30.5}, "core's_part_of_a_in_HSE06_MHz": -2.58, "axial_b_MHz": {"HSE06": 3.3, "DD-PBE0": 3.3, "r²SCAN": 3.4, "PBEsol": 3.22}, "principal_values_in_HSE06_MHz": [37.3, 27.6, 27.2], "axis_of_b_in_HSE06": "0.79 0.53 -0.30", "quadrupole_coupling_eQVzz/h_MHz": {"HSE06": -2.23, "DD-PBE0": -2.25, "r²SCAN": -2.13, "PBEsol": -2.09}, "η_in_HSE06": 0.17}, {"nucleus": "¹⁴N", "count": 1, "place_Å": "-3.59 1.14 0.65", "from_the_nearest_atom_with_the_most_spin_Å": 1.74, "neighbours": "3 Si at 1.72 to 1.74 Å", "spin_on_each_atom": {"HSE06": 0.086, "DD-PBE0": 0.086, "r²SCAN": 0.088, "PBEsol": 0.088}, "spin_in_its_sphere_in_HSE06": {"s": 0.01, "p": 0.054}, "isotropic_a_MHz": {"HSE06": 27.1, "DD-PBE0": 27.4, "r²SCAN": 29.6, "PBEsol": 26.2}, "core's_part_of_a_in_HSE06_MHz": -3.89, "axial_b_MHz": {"HSE06": 4.4, "DD-PBE0": 4.4, "r²SCAN": 4.61, "PBEsol": 4.28}, "principal_values_in_HSE06_MHz": [35.9, 22.9, 22.5], "axis_of_b_in_HSE06": "0.98 -0.18 -0.10", "quadrupole_coupling_eQVzz/h_MHz": {"HSE06": -2.04, "DD-PBE0": -2.06, "r²SCAN": -1.92, "PBEsol": -1.9}, "η_in_HSE06": 0.14}, {"nucleus": "¹⁴N", "count": 1, "place_Å": "-3.06 -0.26 -1.79", "from_the_nearest_atom_with_the_most_spin_Å": 1.73, "neighbours": "3 Si at 1.72 to 1.73 Å", "spin_on_each_atom": {"HSE06": 0.069, "DD-PBE0": 0.068, "r²SCAN": 0.069, "PBEsol": 0.071}, "spin_in_its_sphere_in_HSE06": {"s": 0.008, "p": 0.042}, "isotropic_a_MHz": {"HSE06": 22.5, "DD-PBE0": 22.7, "r²SCAN": 24.5, "PBEsol": 21.7}, "core's_part_of_a_in_HSE06_MHz": -2.98, "axial_b_MHz": {"HSE06": 3.47, "DD-PBE0": 3.47, "r²SCAN": 3.58, "PBEsol": 3.4}, "principal_values_in_HSE06_MHz": [29.5, 19.2, 18.9], "axis_of_b_in_HSE06": "0.81 0.33 0.49", "quadrupole_coupling_eQVzz/h_MHz": {"HSE06": -2.13, "DD-PBE0": -2.15, "r²SCAN": -2.01, "PBEsol": -1.97}, "η_in_HSE06": 0.13}, {"nucleus": "¹⁷O", "count": 1, "place_Å": "-5.52 -2.55 0.11", "from_the_nearest_atom_with_the_most_spin_Å": 3.78, "neighbours": "2 Si at 1.62 Å", "spin_on_each_atom": {"HSE06": 0.003, "DD-PBE0": 0.003, "r²SCAN": 0.003, "PBEsol": 0.004}, "spin_in_its_sphere_in_HSE06": {"s": 0.001, "p": 0.002}, "isotropic_a_MHz": {"HSE06": -5.24, "DD-PBE0": -5.04, "r²SCAN": -5.95, "PBEsol": -6.34}, "core's_part_of_a_in_HSE06_MHz": 0.2, "axial_b_MHz": {"HSE06": -0.46, "DD-PBE0": -0.45, "r²SCAN": -0.5, "PBEsol": -0.51}, "principal_values_in_HSE06_MHz": [-6.15, -4.82, -4.74], "axis_of_b_in_HSE06": "0.78 0.45 0.44", "quadrupole_coupling_eQVzz/h_MHz": {"HSE06": -5.34, "DD-PBE0": -5.38, "r²SCAN": -5.09, "PBEsol": -5.03}, "η_in_HSE06": 0.08}, {"nucleus": "¹⁷O", "count": 1, "place_Å": "-5.54 0.68 -2.31", "from_the_nearest_atom_with_the_most_spin_Å": 3.71, "neighbours": "2 Si at 1.62 Å", "spin_on_each_atom": {"HSE06": 0.003, "DD-PBE0": 0.003, "r²SCAN": 0.003, "PBEsol": 0.004}, "spin_in_its_sphere_in_HSE06": {"p": 0.001}, "isotropic_a_MHz": {"HSE06": -4.5, "DD-PBE0": -4.28, "r²SCAN": -5.2, "PBEsol": -5.72}, "core's_part_of_a_in_HSE06_MHz": 0.14, "axial_b_MHz": {"HSE06": -0.37, "DD-PBE0": -0.36, "r²SCAN": -0.41, "PBEsol": -0.43}, "principal_values_in_HSE06_MHz": [-5.24, -4.19, -4.08], "axis_of_b_in_HSE06": "0.77 -0.59 0.25", "quadrupole_coupling_eQVzz/h_MHz": {"HSE06": -5.34, "DD-PBE0": -5.37, "r²SCAN": -5.08, "PBEsol": -5.03}, "η_in_HSE06": 0.07}, {"nucleus": "¹⁷O", "count": 1, "place_Å": "-5.54 2.96 0.13", "from_the_nearest_atom_with_the_most_spin_Å": 4.21, "neighbours": "2 Si at 1.62 Å", "spin_on_each_atom": {"HSE06": 0.005, "DD-PBE0": 0.004, "r²SCAN": 0.005, "PBEsol": 0.006}, "spin_in_its_sphere_in_HSE06": {"p": 0.003}, "isotropic_a_MHz": {"HSE06": -3.28, "DD-PBE0": -3.21, "r²SCAN": -3.8, "PBEsol": -3.67}, "core's_part_of_a_in_HSE06_MHz": 0.48, "axial_b_MHz": {"HSE06": -0.73, "DD-PBE0": -0.7, "r²SCAN": -0.8, "PBEsol": -0.84}, "principal_values_in_HSE06_MHz": [-4.74, -2.59, -2.51], "axis_of_b_in_HSE06": "-0.51 0.81 -0.30", "quadrupole_coupling_eQVzz/h_MHz": {"HSE06": -5.36, "DD-PBE0": -5.4, "r²SCAN": -5.11, "PBEsol": -5.05}, "η_in_HSE06": 0.06}], "agreement_between_methods": {"about": "Each is against HSE06. The overlap is 1 − Σ|s − s′|/Σ(|s| + |s′|) over all atoms, and is 1 where their spins are the same. The counts and the mean are over the shells above that have a principal value of 5 MHz or more in HSE06, and the mean is of the changes' sizes, in the principal value whose axis lies nearest to that of HSE06's largest.", "DD-PBE0": {"overlap_of_the_atoms'_spins": 1.0, "shells_with_the_same_sign_of_a": "6 of 6", "same_strongest_shell": true, "mean_change_in_the_largest_principal_value_percent": 2}, "r²SCAN": {"overlap_of_the_atoms'_spins": 0.99, "shells_with_the_same_sign_of_a": "6 of 6", "same_strongest_shell": true, "mean_change_in_the_largest_principal_value_percent": 8}, "PBEsol": {"overlap_of_the_atoms'_spins": 0.97, "shells_with_the_same_sign_of_a": "6 of 6", "same_strongest_shell": true, "mean_change_in_the_largest_principal_value_percent": 10}}, "host_crystal": {"space_group": "Cmc2_1", "primitive_cell_Å": ["0.0000 0.0000 4.8559", "4.4423 2.7505 0.0000", "-4.4423 2.7505 0.0000"], "supercell_matrix": [[-2, 2, 1], [-2, -2, -1], [0, -2, 1]], "nearest_image_Å": 13.5}, "run_times": ["a rough start in PBEsol or PBEsol+U, an HSE06 relaxation, and the couplings in HSE06 and then in the three other methods, in VASP (159 atoms): 3,815 s on 16 vCPUs (AMD EPYC)."]}